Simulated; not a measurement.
{"formula": "Na2MnSnS4", "space_group": "C2", "property": "electric field gradients and quadrupole couplings", "method": {"name": "r²SCAN+rVV10", "program": "dft", "known_error": "In our tests on 74 crystals, none a known magnet or with a U, 83 quadrupole couplings lay typically 10% from the measured ones, but small ones can be far off, and in four salts with nearly degenerate d orbitals Fe's Mössbauer splittings were mostly 1.6 to 3 times too large."}, "notes": ["The gradients are for atoms at rest. Vzz is the tensor's principal value of largest size. A coupling is the size of eQVzz/h, for the isotope's tabulated quadrupole moment Q (Stone, IAEA, INDC(NDS)-0833, 2021). A site's number counts its element's sites in the structure's order.", "Spin–orbit coupling is left out, which can move the gradients at and beside Sn. In our tests it moved some heavy elements' by next to nothing, and Bi's in Bi₂Se₃ by over half.", "The gradients are those of the magnetic state, whose order, uneven filling of the orbitals or slight distortion can give a site a gradient or an asymmetry that the structure's symmetry forbids. Where it makes a site's atoms differ, the largest is given. An NQR line leaves out the hyperfine field of that order, which would split it.", "The remaining notes are on the crystal's structure and ground state.", "Without a U, the gap in r²SCAN+rVV10 of a compound with moments on an open d shell can be several times too narrow.", "r²SCAN+rVV10 can choose the wrong magnetic order, or give one to a crystal that really has none."], "caution": "Some of these results are doubtful; see the notes after them.", "values": {"sites": {"Na1": {"Vzz_1e21_V_per_m2": -0.77, "asymmetry": 0.34, "Vzz_axis": "towards a neighbouring S", "isotope": "23Na", "quadrupole_coupling_size_MHz": 1.94, "highest_NQR_line_MHz": 0.989}, "Na2": {"Vzz_1e21_V_per_m2": -0.28, "asymmetry": 0.38, "Vzz_axis": "at 77° to its shortest bond (to S)", "isotope": "23Na", "quadrupole_coupling_size_MHz": 0.716, "highest_NQR_line_MHz": 0.366}, "Mn": {"Vzz_1e21_V_per_m2": 5.03, "asymmetry": 0.83, "isotope": "55Mn", "quadrupole_coupling_size_MHz": 40.1, "highest_NQR_line_MHz": 10.9}, "Sn": {"Vzz_1e21_V_per_m2": 7.44, "asymmetry": 0.57}, "S1": {"Vzz_1e21_V_per_m2": 11.5, "asymmetry": 0.2, "isotope": "33S", "quadrupole_coupling_size_MHz": 19.4, "highest_NQR_line_MHz": 9.75}, "S2": {"Vzz_1e21_V_per_m2": 14.2, "asymmetry": 0.16, "isotope": "33S", "quadrupole_coupling_size_MHz": 23.8, "highest_NQR_line_MHz": 12.0}}}, "structure": {"cell": {"a": 8.5, "b": 8.515, "c": 6.593, "beta": 130.07}, "sites": [["Na", "2a", 0, 0, 0], ["Na", "2b", 0, 0.2313, 0.5], ["Mn", "2a", 0, 0.4487, 0], ["Sn", "2b", 0, 0.6831, 0.5], ["S", "4c", 0.2105, 0.5204, 0.4603], ["S", "4c", 0.2328, 0.7929, 0.939]], "relaxed_in": "r²SCAN+rVV10", "starting_structure": "a calculated one, made by putting other elements into a structure from the Materials Project or the Crystallography Open Database and relaxing it with the learned potential PET-OMat"}, "ground_state": {"method": "r²SCAN+rVV10", "program": "dft", "energy_above_hull_meV_per_atom": 44, "magnetic_order": "antiferromagnetic"}, "notes_on_the_results": {"notes": ["Where the asymmetry is near 1, Vzz's sign and axis say little.", "The remaining notes are on the crystal's structure and ground state.", "The crystal's relaxation moved far from the starting structure."]}, "run_times": {"this_property": ["r²SCAN+rVV10 single point with electric field gradients (16 atoms, 108 k-points, spin-polarised): 27 s on 16 vCPUs (Intel Xeon)."]}}